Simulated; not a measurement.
{"material": "Two layers of SnSSe (S–Sn–Se from the bottom), antiparallel", "series": ["One layer on SnSSe (S–Sn–Se from the bottom), antiparallel, on a common lattice: the upper layer changes", "SnSSe (S–Sn–Se from the bottom) on one layer, antiparallel, on a common lattice: the lower layer changes"], "method": "Plane-wave PAW DFT in VASP, with static nuclei and a dipole correction, for a free-standing stack. It's relaxed in r²SCAN+rVV10 at 380 eV and 12×12 k-points, and again in each of rev-vdW-DF2, optB86b-vdW and LDA, on that method's own lattice. The lattice is the lone layer's. HSE06-D3(BJ) gives single points on the r²SCAN+rVV10 structures, at 350 eV and 9×9 k-points. Levels are generalised Kohn–Sham ones, on the mesh and the lines of symmetry, or for HSE06 on its mesh and at the main method's edges and valleys. Spin–orbit coupling is left out unless it's named, and starts with spin were tried in r²SCAN+rVV10. Each layer's type of structure is assumed, and it may never have been made in that form. The whole upper layer is shifted along the cell's long diagonal, and at each shift only its mean place in the plane is held. Each stacking keeps its symmetry, which in the hollows is threefold. Barriers and stresses are read from a Fourier series through those energies and slopes. Real bilayers switch by moving their walls, so the barrier gives no coercive field. The FFT grids are set by hand, so that compared runs share them, and VASP warns wherever one is under its accurate size.", "definitions": "In the eclipsed stacking the facing anions lie over each other, and the hollow ones are a third and two thirds of the cell's long diagonal from it. A stacking's letters are its planes' sites from the bottom, with capitals for the anions and a space between layers. Two layers are parallel if the sites run the same way from the first plane of each to its second. The binding energy is against the layers alone on the same lattice, per area of one interface, and a spacing is between the facing planes of atoms. The potential's step is the electrostatic potential in the vacuum above less that below, and so is positive where the dipole points up. An electron's vacuum level is that much higher below than above. The polarisation is the dipole per area, which is ε₀ times the step. The moved electrons are those that cross the middle of a gap as the layers are put together.", "known_errors": ["Against measurements, r²SCAN+rVV10's mean absolute error, as a share of their mean, is 16% for the steps of BN's and four dichalcogenides' parallel stacks of 2 to 6 layers (chiefly Wang et al., arXiv:2108.07659, and Cao et al., arXiv:2407.20303; 14 values, mostly too low; 18% in changes between like cases, with 13 of 16 the right way; mark met); 2.8% for a BN bilayer's steps up to 1.7 GPa (arXiv:2609.30491; 5 values, mostly too high; 13% in changes between like cases, with 10 of 10 the right way; mark met); 6% for the splittings at K between the layers of WSe₂ (2 values; 36% in changes between like cases, with 1 of 1 the right way; mark met); 7% for bilayers' shear modes (10 values, mostly too low; 29% in changes between like cases, with 4 of 4 the right way; mark met); 6% for their breathing modes (7 values, mostly too low; 48% in changes between like cases, with 5 of 5 the right way; mark met); 51% for a shear wall's width in WS₂ (Weston et al., arXiv:1911.12664, who don't define it; 1 value, too high; mark missed); 0.3% for hexagonal layers' lattice constants, against their bulk crystals' (11 values, mostly too high; 2.2% in changes between like cases, with 53 of 53 the right way; mark met); 1.6% for the distances between layers' middles, against their bulk crystals' (13 values, mostly too high; 3.4% in changes between like cases, with 67 of 67 the right way; mark met). The marks are our own, and were set beforehand.", "Barriers and binding energies weren't checked against measurements. In an early sample of these bilayers, the bridge's energy differs from the RPA's by 6% (40 cases, and 30% at worst) in r²SCAN+rVV10, and by 77% (40 cases, mostly above, and 124% at worst) in HSE06-D3(BJ). Neither the RPA nor HSE06-D3(BJ) has its own spacings, on which that energy depends steeply.", "The LDA has no long-range dispersion. Its binding energies in an early sample of bilayers differ from r²SCAN+rVV10's by 34% (144 cases, mostly below, and 50% at worst).", "In an early sample, Quantum ESPRESSO differs from VASP by 7% (47 cases, mostly below, and at worst −9.9 against +1.9 mV) in the step, and 11% (56 cases, mostly below, and 18% at worst) in the bridge's energy. Each such percentage is the sum of the differences' sizes over the sum of the values'. A later case can differ by more than the sample's worst.", "A Janus layer's own step differs between the codes through Quantum ESPRESSO's potentials, which were made for PBE. In one MoSSe layer its step is 11% under VASP's with PseudoDojo's and 5% over with SG15's, while harder potentials move VASP's by under 2%.", "Band edges and gaps weren't checked against measurements. These methods' gaps, HSE06's included, are usually under a free layer's quasiparticle gap."], "layers_from_the_bottom": [{"layer": "SnSSe (S–Sn–Se from the bottom)", "structure": "octahedral (T)", "r²SCAN+rVV10": {"own_lattice_constant_A": 3.736, "strain_percent": 0.0, "size_of_its_own_step_V": 0.301}}], "symmetry": "The two hollow stackings aren't related by symmetry, so they can differ in energy, and their dipoles needn't be opposite.", "lattice_constant_A": {"r²SCAN+rVV10": 3.736, "rev-vdW-DF2": 3.758, "optB86b-vdW": 3.751, "LDA": 3.696}, "binding_energy_in_the_lower_hollow_meV_per_A2": {"r²SCAN+rVV10": 16.0, "LDA": 12.86}, "stackings": {"first hollow": {"sites": "AbC AcB", "spacing_A": {"r²SCAN+rVV10": 3.113, "rev-vdW-DF2": 2.965, "optB86b-vdW": 2.978, "LDA": 2.807}, "potential's_step_mV": {"r²SCAN+rVV10": 555.6, "rev-vdW-DF2": 570.9, "optB86b-vdW": 578.9, "LDA": 505.9, "HSE06-D3(BJ)": 603.6}, "upward_force_left_on_the_upper_layer_eV_per_A_per_cell": {"HSE06-D3(BJ)": -0.092}, "electrons_moved_up_1e12_per_cm2": {"r²SCAN+rVV10": [1.64]}, "shear_mode_of_rigid_layers_per_cm": {"r²SCAN+rVV10": 16.3, "rev-vdW-DF2": 17.6, "optB86b-vdW": 17.5, "LDA": 19.6}, "breathing_mode_of_rigid_layers_per_cm": {"r²SCAN+rVV10": 28.8, "rev-vdW-DF2": 29.5, "optB86b-vdW": 29.3, "LDA": 31.8}, "gap_eV": {"r²SCAN+rVV10": 1.003, "rev-vdW-DF2": 0.575, "rev-vdW-DF2 with spin–orbit coupling": 0.439, "optB86b-vdW": 0.586, "LDA": 0.576, "HSE06": 1.396}, "valence_and_conduction_edges_against_the_vacuum_above_eV": {"r²SCAN+rVV10": [-6.125, -5.122], "rev-vdW-DF2": [-5.945, -5.37], "rev-vdW-DF2 with spin–orbit coupling": [-5.797, -5.358], "optB86b-vdW": [-5.889, -5.303], "LDA": [-5.935, -5.359], "HSE06": [-6.314, -4.918]}, "their_places": {"r²SCAN+rVV10": ["Γ, with 100% and 0% on the layers from the bottom", "M, with 11% and 89% on the layers from the bottom"], "rev-vdW-DF2 with spin–orbit coupling": ["Γ, with 99% and 1% on the layers from the bottom", "M, with 14% and 86% on the layers from the bottom"], "HSE06": ["Γ, with 100% and 0% on the layers from the bottom", "M, with 10% and 90% on the layers from the bottom"]}}, "second hollow": {"sites": "AbC BaC", "energy_over_the_first_hollow_meV_per_cell": {"r²SCAN+rVV10": -5.03, "optB86b-vdW": -10.06, "LDA": -15.26, "HSE06-D3(BJ)": -8.43}, "spacing_A": {"r²SCAN+rVV10": 3.07, "rev-vdW-DF2": 2.874, "optB86b-vdW": 2.895, "LDA": 2.696}, "potential's_step_mV": {"r²SCAN+rVV10": 524.1, "rev-vdW-DF2": 499.1, "optB86b-vdW": 511.5, "LDA": 417.3, "HSE06-D3(BJ)": 578.0}, "upward_force_left_on_the_upper_layer_eV_per_A_per_cell": {"HSE06-D3(BJ)": -0.096}, "electrons_moved_up_1e12_per_cm2": {"r²SCAN+rVV10": [2.6]}, "shear_mode_of_rigid_layers_per_cm": {"r²SCAN+rVV10": 17.9, "rev-vdW-DF2": 20.8, "optB86b-vdW": 20.4, "LDA": 24.0}, "breathing_mode_of_rigid_layers_per_cm": {"r²SCAN+rVV10": 28.2, "rev-vdW-DF2": 29.5, "optB86b-vdW": 29.1, "LDA": 32.5}, "gap_eV": {"r²SCAN+rVV10": 1.082, "rev-vdW-DF2": 0.701, "rev-vdW-DF2 with spin–orbit coupling": 0.566, "optB86b-vdW": 0.706, "LDA": 0.72, "HSE06": 1.461}, "valence_and_conduction_edges_against_the_vacuum_above_eV": {"r²SCAN+rVV10": [-6.158, -5.077], "rev-vdW-DF2": [-6.018, -5.317], "rev-vdW-DF2 with spin–orbit coupling": [-5.871, -5.305], "optB86b-vdW": [-5.957, -5.251], "LDA": [-6.016, -5.296], "HSE06": [-6.339, -4.878]}, "their_places": {"r²SCAN+rVV10": ["0.04 of the way from Γ to M, with 99% and 1% on the layers from the bottom", "M, with 18% and 82% on the layers from the bottom"], "rev-vdW-DF2 with spin–orbit coupling": ["Γ, with 97% and 3% on the layers from the bottom", "M, with 32% and 68% on the layers from the bottom"], "HSE06": ["Γ, with 99% and 1% on the layers from the bottom", "M, with 14% and 86% on the layers from the bottom"]}}, "bridge": {"sites": "midway between the hollows", "energy_over_the_first_hollow_meV_per_cell": {"r²SCAN+rVV10": 15.25, "LDA": 18.83, "HSE06-D3(BJ)": 22.76}, "spacing_A": {"r²SCAN+rVV10": 3.225, "LDA": 2.929}, "potential's_step_mV": {"r²SCAN+rVV10": 556.6, "LDA": 488.2, "HSE06-D3(BJ)": 605.6}, "upward_force_left_on_the_upper_layer_eV_per_A_per_cell": {"HSE06-D3(BJ)": -0.088}}, "eclipsed": {"sites": "AbC CbA", "energy_over_the_first_hollow_meV_per_cell": {"r²SCAN+rVV10": 77.25, "optB86b-vdW": 88.24, "LDA": 86.93, "HSE06-D3(BJ)": 121.49}, "spacing_A": {"r²SCAN+rVV10": 3.844, "rev-vdW-DF2": 3.751, "optB86b-vdW": 3.744, "LDA": 3.697}, "potential's_step_mV": {"r²SCAN+rVV10": 617.6, "rev-vdW-DF2": 667.5, "optB86b-vdW": 673.6, "LDA": 600.5, "HSE06-D3(BJ)": 654.7}, "upward_force_left_on_the_upper_layer_eV_per_A_per_cell": {"HSE06-D3(BJ)": -0.07}}}, "sliding_between_the_hollows": {"change_in_the_step_from_the_first_to_the_second_mV": {"r²SCAN+rVV10": -31.5, "rev-vdW-DF2": -71.8, "optB86b-vdW": -67.4, "LDA": -88.6, "HSE06-D3(BJ)": -25.6}, "half_the_change_in_polarisation_pC_per_m": {"r²SCAN+rVV10": 0.139, "rev-vdW-DF2": 0.318, "optB86b-vdW": 0.298, "LDA": 0.392, "HSE06-D3(BJ)": 0.113}, "methods_agree_on_that_change's_sign": "yes", "methods_agree_on_the_lower_hollow": "yes", "barrier_from_the_lower_hollow_meV_per_cell": {"r²SCAN+rVV10": 20.33, "LDA": 34.36}, "barrier_from_the_lower_hollow_meV_per_A2": {"r²SCAN+rVV10": 1.682, "LDA": 2.904}, "barrier_from_the_higher_hollow_meV_per_cell": {"r²SCAN+rVV10": 15.3, "LDA": 19.1}, "largest_shear_stress_out_of_the_lower_hollow_MPa": {"r²SCAN+rVV10": 387.0, "optB86b-vdW": 488.0, "LDA": 663.0}}, "r²SCAN+rVV10_along_the_long_diagonal": {"shift_from_the_eclipsed_stacking_A": [0.0, 1.079, 2.157, 2.696, 3.236, 3.775, 4.314, 5.393], "energy_meV_per_cell": [77.25, 49.64, 0.0, 9.06, 15.25, 6.24, -5.03, 49.26], "spacing_A": [3.844, 3.536, 3.113, 3.184, 3.225, 3.157, 3.07, 3.532], "potential's_step_mV": [617.6, 594.7, 555.6, 560.4, 556.6, 538.8, 524.1, 588.8]}, "r²SCAN+rVV10_structure_in_the_second_hollow": {"cell_A": [[3.2357, -1.8681, 0.0], [3.2357, 1.8681, 0.0], [0.0, 0.0, 24.0]], "fractional_positions": {"S": "0.0000 0.0000 0.3091; 0.3333 0.3333 0.5639", "Sn": "0.3333 0.3333 0.3693; 0.0000 0.0000 0.6243", "Se": "0.6667 0.6667 0.4360; 0.6667 0.6667 0.6910"}}, "run_times": ["r²SCAN+rVV10 relaxation in VASP, 6 runs (3 to 6 atoms): 120 to 383 s each on 8 vCPUs (AMD EPYC).", "r²SCAN+rVV10 relaxation in VASP, 6 runs (6 atoms): 333 to 818 s each on 16 vCPUs (AMD EPYC).", "r²SCAN+rVV10 single point and bands in VASP, 2 runs (6 atoms): 174 s each on 16 vCPUs (AMD EPYC).", "r²SCAN+rVV10 single points in VASP, 2 runs (6 atoms): 622 to 655 s each on 8 vCPUs (AMD EPYC).", "rev-vdW-DF2 relaxation in VASP, 10 runs (3 to 6 atoms): 70 to 412 s each on 8 vCPUs (AMD EPYC, Intel Xeon).", "rev-vdW-DF2 single point and bands in VASP, 2 runs (6 atoms): 103 to 159 s each on 8 vCPUs (AMD EPYC).", "rev-vdW-DF2 single point and bands with spin–orbit coupling in VASP, 2 runs (6 atoms): 254 to 384 s each on 16 vCPUs (AMD EPYC, Intel Xeon).", "rev-vdW-DF2 single points in VASP, 2 runs (6 atoms): 194 to 251 s each on 8 vCPUs (AMD EPYC).", "optB86b-vdW relaxation in VASP, 10 runs (3 to 6 atoms): 31 to 410 s each on 8 vCPUs (AMD EPYC).", "optB86b-vdW single point and bands in VASP, 2 runs (6 atoms): 88 to 102 s each on 8 vCPUs (AMD EPYC).", "optB86b-vdW single points in VASP, 2 runs (6 atoms): 210 to 251 s each on 8 vCPUs (AMD EPYC, Intel Xeon).", "LDA relaxation in VASP, 10 runs (3 to 6 atoms): 21 to 436 s each on 8 vCPUs (AMD EPYC, Intel Xeon).", "LDA single point and bands in VASP, 2 runs (6 atoms): 100 to 274 s each on 8 vCPUs (AMD EPYC).", "LDA single points in VASP, 2 runs (6 atoms): 199 to 316 s each on 8 vCPUs (AMD EPYC).", "HSE06-D3(BJ) single point in VASP, 4 runs (6 atoms): 537 to 1,193 s each on 32 vCPUs (AMD EPYC, Intel Xeon).", "r²SCAN+rVV10 single points with spin in VASP, 2 runs (6 atoms): 312 to 513 s each on 8 vCPUs (AMD EPYC).", "r²SCAN+rVV10 single points of the layers, together and alone, in VASP, 2 runs (6 atoms): 190 to 263 s each on 8 vCPUs (AMD EPYC)."]}